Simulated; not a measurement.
{"formula": "As2SeS2", "space_group": "P2_1/c", "property": "doping limits", "method": {"name": "r²SCAN+rVV10 supercells of the charged native defects, at one k-point, corrected for their size, and set against HSE06's band edges", "program": "VASP 6.6.1, with our DFT code for the band edges and the permittivity, and pydefect 0.10.1 for the correction", "known_error": "Where two crystals' limits differed by 0.75 eV or more, the one with the lower value had reached the higher measured carrier density in 26 of 26 p-type pairs, mostly against three oxides, and 36 of 47 n-type ones, and in wide gaps the limits can be too hopeful by 0.7 eV or more."}, "notes": ["The limits are from vacancies of As, Se and S; interstitial As, Se and S; the antisites S on As, Se on As, As on S and As on Se. Net charges are in brackets, with any spin. With its electrons paired, each is taken at its usual charges. Unpaired electrons are tried where one of those states has a level for them. A listed state needn't be the defect's stable one anywhere in the gap, and at a high charge may include carriers that the host traps beside it. The supercell has 60 atoms, and its images lie 9.5 Å apart. There, at one mean-value k-point, away from Γ, VASP relaxed 31 defect structures with PBEsol, and then, with r²SCAN+rVV10, each defect's best at each charge that it held. A relaxation stops, often at its first step in the second functional, once it is predicted to gain under 4 meV more in the first or 8 meV in the second, and that gain is counted. One that runs out of steps may have up to 50 meV left. The size correction (after Kumagai and Oba) uses a static permittivity of 7.8 to 15.4 by axis.", "A limit is the Fermi level at which the first of these native defects costs nothing, and says nothing of whether a dopant dissolves or is shallow.", "The remaining notes are on the crystal's structure and ground state.", "The gap in r²SCAN+rVV10 is typically 20 to 30% too narrow, by our tests."], "caution": "The crystal's structure or ground state is in some doubt; see the notes after the results.", "structure": {"cell": {"a": 4.483, "b": 9.458, "c": 11.921, "beta": 107.48}, "sites": [["As", "4e", 0.053, 0.1288, 0.2785], ["As", "4e", 0.2881, 0.673, 0.9833], ["Se", "4e", 0.1802, 0.0825, 0.6633], ["S", "4e", 0.0602, 0.7044, 0.5987], ["S", "4e", 0.3688, 0.6313, 0.3831]], "relaxed_in": "r²SCAN+rVV10", "starting_structure": "a calculated one from the Alexandria database"}, "values": {"host_band_gap_eV": 1.79, "p_type_limit_above_valence_band_eV": null, "n_type_limit_below_conduction_band_eV": -0.06, "growth_for_these_limits": "the best for each doping"}, "ground_state": {"method": "r²SCAN+rVV10", "program": "our DFT code", "energy_above_hull_meV_per_atom": 20, "magnetic_order": "none"}, "notes_on_the_results": {"notes": ["Aligned by the mean electrostatic potential, HSE06's valence-band top lies 0.31 eV below r²SCAN+rVV10's, and its conduction-band bottom 0.25 eV above r²SCAN+rVV10's, whose gap is 1.23 eV with the supercell's settings. The chemical potentials are bounded by the crystal's competing phases, calculated in our DFT code with r²SCAN+rVV10 at 0 K. Any lower form of its own formula is ignored. These energies put the crystal 12 meV per atom above its competing phases of other formulas, which is within the functional's error, so it is taken as level with them, which narrows the chemical potentials' range or fixes them.", "p-type limit: not settled, since the whole cell rearranged around interstitial As (5+), which might pin first. The structures that did settle put it at −0.06 eV or more, counted from the valence-band top into the gap. Only with the Fermi level at that value would interstitial As (3+) and Se on As (+) cost nothing. This is with chemical potentials, counted from the elements at 0 K, of −0.35 eV for As, 0.00 eV for Se and −0.05 eV for S, in equilibrium with solid As₂S₃ from the Materials Project and solid As₂Se₂S from our own calculations. The limit depends on how stable solid As₂Se₂S really is, for which only a predicted structure was used.", "In that growth, with the Fermi level at the valence-band top, the formation energies, in the order in which the donors would pin it, are 0.18 eV for interstitial As (3+), 0.06 eV for Se on As (+), 0.18 eV for the S vacancy (2+), 0.11 eV for S on As (+), 0.26 eV for the Se vacancy (2+), 0.74 eV for interstitial As (2+, spin 1/2) and 0.65 eV for the S vacancy (+, spin 1/2). Interstitial As (3+) has 3 S at 2.25 to 2.39 Å, and one As atom has moved 0.8 Å away from it.", "n-type limit: −0.06 eV, counted from the conduction-band bottom into the gap, and so inside the band. Only with the Fermi level there would the As vacancy (3−) and As on S (−) cost nothing. By HSE06's edges that is too near the edge to tell whether n-type doping is hindered. This is with chemical potentials, counted from the elements at 0 K, of −0.12 eV for As, −0.15 eV for Se and −0.20 eV for S, in equilibrium with solid As₂S₃ from the Materials Project and solid As₂Se₂S from our own calculations.", "In that growth, with the Fermi level at the conduction-band bottom, the formation energies, in the order in which the acceptors would pin it, are 0.17 eV for the As vacancy (3−), 0.06 eV for As on S (−), 0.10 eV for As on Se (−), 0.44 eV for the S vacancy (2−), 0.63 eV for the As vacancy (2−, spin 1/2), 1.26 eV for interstitial Se (2−), 1.29 eV for interstitial S (2−), 1.50 eV for the Se vacancy (2−), 1.05 eV for the Se vacancy (−, spin 1/2) and 1.26 eV for the S vacancy (−, spin 1/2). Where a defect costs more at a greater charge, by these energies it never takes that charge with the Fermi level in the gap. Around the As vacancy (3−), its 2 nearest S (at first 2.26 to 2.29 Å away) move about 0.2 Å outwards, and its nearest Se (at first 2.45 Å away) moves about 0.25 Å inwards.", "Interstitial S (−) and interstitial Se (−) are left out, since each doesn't hold that charge here, and gives electrons to the conduction band or to distant atoms. Whether a defect holds a charge was tested only in PBEsol or r²SCAN, so a state that is left out might be held with the Fermi level between r²SCAN's band edge and HSE06's. The n-type limit lies beyond r²SCAN's own band edge, so such a state could pin the Fermi level sooner. A hole or an electron in a wide orbital that is made of a band's own states is taken to move with that band's edge from r²SCAN to HSE06. The formation energies above include that change, which is 0.25 eV for the S vacancy (−, spin 1/2) and 0.51 eV for the Se vacancy (2−).", "The remaining notes are on the crystal's structure and ground state.", "The crystal lies 20 meV per atom above another structure of this formula, one from our own calculations in space group P2_1/c too but with its atoms arranged differently."]}, "run_times": {"this_property": ["Our DFT code, r²SCAN single point, 2 runs (20 atoms): 12 s (20 k-points) and 32 s (84 k-points) on 4 vCPUs (Intel Xeon 6975P-C).", "Our DFT code, r²SCAN single point with band energies, 2 runs (20 atoms, 20 k-points): 24 s (bands at 19 k-points) and 32 s (bands at 63 k-points) on 4 vCPUs.", "Our DFT code, r²SCAN single point with band energies (20 atoms, 48 k-points, bands at 4 k-points): 7 s on 16 vCPUs (AMD EPYC).", "Our DFT code, HSE06 single point with band energies (20 atoms, 45 k-points, bands at 2 k-points): 4.6 min on 32 vCPUs (AMD EPYC).", "Our DFT code, r²SCAN DFPT Γ-point phonons, permittivity and Born charges with their ground state (20 atoms, 48 k-points, further k-points of its own for the field's response): 8 s on one H100 GPU.", "pydefect, finite-size charge corrections, 48 runs: 2 to 4 s each on 4 vCPUs, summing to 2.0 min.", "Its runs, timed or not, include those on the perfect crystal, and any on an element, but not those behind its hull of competing phases."]}}